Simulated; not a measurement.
{"material": "amorphous SiO₂/largely crystalline HfO₂ with an oxide layer of 75% Zr and 25% La", "family": "dipole layers between amorphous silica and largely crystalline hafnia", "design": {"dopant": "La", "codopant": "Zr", "share": 75}, "added_cations_1e14_per_cm2": {"La": 1.81, "Zr": 5.44}, "method": "Learned potentials made this structure. NEP89 quenched the two films, and PET-MAD relaxed them, and then, with every mass set to 25 u, melted the middle of the stack at 5000 K, held it at 3200 K for 4.5 ps, cooled it to 1400 K in 9 ps and then to 100 K, and relaxed it. r²SCAN at 500 eV (PAW, Γ point, dipole correction) then relaxed it for up to 12 steps, towards 0.12 eV/Å. Atoms tagged 0 stayed where the potentials put them, and those tagged 2 moved as one body. The undoped stacks' and crystalline oxides' values were calculated beforehand in the DFT code, with the same PAW files. A threshold shift is the vacuum step of a blank, which is the same stack with a layer of HfO₂, less this stack's.", "check_against_measurements": "This method missed its check: for six elements, differences between mean shifts were 0.32 V off, where 0.25 was allowed and predicting no change gives 0.44. That supports a large change's direction, and not its size. The other quantities are unchecked. No measured shift was compared for Zr.", "limits": "There is no silicon channel, gate metal or fixed charge, and the layer was put at the interface by hand. The potentials have no explicit long-range electrostatics. PET-MAD's energies favour large dipoles more than r²SCAN's do, so it probably exaggerates differences between layers. The slab's free faces can set its gap. The melt's height is fixed by an assumed volume for each oxide, which the added thickness mostly repeats.", "note": "This is one small glass. Its step scatters from glass to glass by 0.6 to 1.2 V, depending on the layer, so only the mean of many is a prediction. A state's shares are as the DFT code divides it among the atoms, and another division would give other shares.", "zero_of_the_shifts": "The blank only adds HfO₂ to HfO₂, which should shift nothing, yet its vacuum step lies 0.26 ± 0.05 V from that of the stack with no layer, for an unknown cause. So the zero of these shifts is unsure by about that much, and those from the blank were mostly more negative than the measured ones. This layer's mean shift is negative from the blank and positive from the stack with no layer, so the calculation doesn't show which way it moves a threshold.", "threshold_shift_of_all_cells_V": {"mean": -0.254, "standard_error": 0.067, "cells": 128, "mean_from_the_stack_with_no_layer": 0.01}, "r2SCAN": {"vacuum_step_hafnia_less_silica_eV": -0.466, "slab_gap_eV": 4.093, "highest_filled_state_shares": {"Si": 0.01, "O": 0.95, "Hf": 0.03, "Zr": 0.01, "La": 0.0}, "lowest_empty_state_shares": {"Si": 0.01, "O": 0.36, "Hf": 0.36, "Zr": 0.18, "La": 0.08}, "threshold_shift_V": -0.775, "largest_force_left_eV_per_angstrom": 0.067, "dopants": {"La": {"effective_coordination_number": 6.01, "oxygen_bond_angstrom": 2.458, "share_of_its_oxygens_on_Si": 0.36, "share_of_its_oxygens_on_Hf": 0.79}, "Zr": {"effective_coordination_number": 5.42, "oxygen_bond_angstrom": 2.084, "share_of_its_oxygens_on_Si": 0.32, "share_of_its_oxygens_on_Hf": 0.57}}, "Si_O_Si_bridges": 41, "oxygens_on_one_Si": 14, "O_O_bonds": 0}, "structure_from_the_learned_potentials": {"cell_angstrom": [10.5, 10.5, 29.0], "elements": "Si Si O O O O Si Si O Si Si Si O O Si O O O O O Si Si Si O Si Si O O Si Si O Si O O O O O Si Si O O O O O O O O O O O Si O Si O O O Si O O O Si O O O O O O O O Si Si O O O O O Hf Hf Hf O O O Hf O O O O O Hf O Hf O Hf O O O O Hf O O Hf O Hf Hf Hf O O Hf Hf O Hf O O O O O Hf O O O O O Hf Hf Hf O Hf O Hf O O O O O O Hf O O O O O Hf O Hf Zr Zr O O Zr La O O Zr O O O O O O O La Zr O Zr O O O", "tags": "11101110100010000010101010011111000100001110011001001010010111100110010111211111121212222121212112221222111211222212111221212112221111222222112111111111111111111111111", "positions_angstrom": [[2.134, 0.857, 11.676], [7.982, 1.17, 9.182], [1.842, 5.92, 9.713], [2.651, 1.291, 7.205], [2.317, 5.4, 17.249], [8.191, 6.652, 13.381], [4.308, 7.875, 12.381], [8.625, 1.405, 6.096], [6.877, 9.806, 14.982], [2.862, 2.906, 7.136], [1.826, 6.92, 8.489], [10.411, 3.842, 6.046], [3.316, 6.682, 12.86], [6.499, 3.457, 7.369], [7.624, 4.631, 7.413], [4.256, 3.054, 6.214], [7.015, 5.874, 6.59], [8.949, 10.359, 5.673], [5.814, 7.251, 12.633], [7.37, 8.236, 5.548], [9.443, 0.585, 11.934], [3.783, 0.12, 7.243], [2.866, 3.424, 10.208], [3.461, 9.398, 6.212], [6.852, 6.016, 12.828], [7.291, 8.768, 8.754], [8.755, 1.414, 7.739], [0.88, 6.165, 12.269], [9.834, 1.886, 14.409], [8.202, 6.047, 10.097], [5.398, 2.75, 15.479], [1.815, 6.726, 13.458], [2.096, 7.242, 5.343], [6.136, 8.044, 7.864], [7.091, 1.838, 5.61], [8.255, 10.408, 17.583], [9.135, 4.276, 6.959], [0.604, 6.722, 5.83], [6.324, 7.329, 6.4], [3.176, 3.6, 8.594], [2.755, 1.855, 10.574], [0.223, 1.207, 17.709], [7.034, 2.379, 9.675], [7.843, 4.937, 8.977], [9.776, 2.42, 5.464], [7.714, 7.601, 9.902], [1.762, 8.372, 9.228], [1.421, 3.504, 6.629], [3.222, 7.095, 7.666], [9.763, 5.763, 10.404], [3.409, 7.758, 6.187], [8.639, 8.682, 7.795], [5.997, 4.291, 15.187], [4.869, 7.239, 5.679], [4.143, 8.123, 10.738], [10.0, 7.893, 5.565], [8.78, 8.806, 6.146], [2.506, 9.915, 11.106], [7.026, 10.352, 9.002], [10.361, 3.369, 14.672], [0.8, 5.432, 10.854], [4.755, 5.301, 15.45], [1.423, 3.921, 10.882], [5.224, 0.85, 7.018], [3.758, 9.966, 8.704], [0.545, 0.77, 11.82], [4.255, 3.981, 10.846], [0.204, 5.249, 5.209], [0.657, 6.54, 7.447], [3.084, 9.077, 9.887], [5.748, 2.313, 6.497], [8.982, 0.848, 10.4], [7.352, 4.42, 16.048], [6.091, 2.512, 19.988], [7.999, 2.621, 23.785], [3.889, 9.319, 19.621], [5.644, 4.509, 19.452], [4.081, 6.348, 16.969], [5.468, 7.855, 19.613], [4.047, 3.482, 18.466], [1.461, 8.257, 13.883], [2.749, 6.126, 23.779], [0.234, 7.829, 19.475], [10.441, 2.624, 23.728], [1.879, 7.835, 18.277], [8.001, 6.12, 23.78], [2.742, 9.625, 23.783], [10.395, 7.877, 21.771], [9.146, 7.873, 23.358], [6.314, 4.625, 13.518], [6.559, 9.621, 22.258], [9.244, 6.363, 19.242], [9.146, 0.87, 23.36], [1.125, 5.935, 20.13], [7.672, 4.368, 21.968], [6.311, 9.69, 20.142], [9.827, 8.682, 15.208], [3.893, 0.872, 23.358], [5.145, 0.871, 21.773], [7.674, 0.869, 21.972], [0.353, 1.218, 19.621], [5.146, 7.87, 21.771], [3.893, 7.874, 23.355], [3.895, 4.373, 23.36], [9.978, 10.365, 16.5], [0.797, 9.727, 20.084], [2.246, 2.911, 16.192], [1.309, 6.126, 22.252], [2.274, 10.011, 14.48], [7.225, 7.925, 18.493], [6.559, 6.12, 22.257], [7.673, 7.872, 21.97], [5.145, 4.371, 21.775], [10.396, 0.872, 21.772], [1.453, 9.675, 16.39], [10.442, 6.125, 23.725], [2.314, 4.592, 19.112], [5.743, 0.675, 17.747], [1.51, 2.778, 20.139], [2.423, 7.876, 21.964], [2.424, 0.875, 21.966], [4.898, 8.308, 17.574], [6.558, 2.618, 22.258], [6.767, 9.245, 17.027], [1.306, 9.626, 22.253], [5.994, 1.972, 12.251], [4.954, 0.636, 19.648], [10.437, 9.626, 23.727], [1.31, 2.624, 22.255], [2.748, 2.625, 23.784], [9.047, 1.794, 12.975], [2.803, 1.004, 13.15], [0.379, 4.101, 18.213], [0.465, 0.684, 14.625], [5.184, 9.621, 23.726], [9.146, 4.37, 23.355], [5.19, 2.621, 23.732], [5.192, 6.125, 23.731], [7.994, 9.621, 23.791], [2.424, 4.374, 21.968], [3.922, 5.935, 19.318], [9.629, 4.421, 19.735], [10.396, 4.37, 21.77], [3.099, 9.364, 17.686], [0.868, 7.557, 16.274], [7.961, 6.222, 17.483], [9.98, 5.999, 16.539], [7.229, 5.385, 11.314], [6.132, 3.407, 11.095], [5.39, 0.711, 13.946], [6.421, 6.165, 20.278], [9.214, 2.37, 19.681], [3.814, 2.1, 16.861], [1.476, 5.891, 14.807], [3.19, 0.864, 18.396], [7.444, 7.575, 15.986], [8.822, 9.731, 12.569], [5.883, 5.758, 17.795], [8.823, 1.448, 15.61], [10.044, 8.498, 17.718], [7.732, 2.21, 17.662], [0.783, 4.365, 16.112], [7.776, 4.358, 18.76], [8.235, 8.504, 14.149], [3.032, 7.835, 16.03], [4.106, 9.178, 13.326], [3.733, 0.23, 15.761]]}, "structure_after_r2SCAN": {"cell_angstrom": [10.5, 10.5, 29.0], "elements": "Si Si O O O O Si Si O Si Si Si O O Si O O O O O Si Si Si O Si Si O O Si Si O Si O O O O O Si Si O O O O O O O O O O O Si O Si O O O Si O O O Si O O O O O O O O Si Si O O O O O Hf Hf Hf O O O Hf O O O O O Hf O Hf O Hf O O O O Hf O O Hf O Hf Hf Hf O O Hf Hf O Hf O O O O O Hf O O O O O Hf Hf Hf O Hf O Hf O O O O O O Hf O O O O O Hf O Hf Zr Zr O O Zr La O O Zr O O O O O O O La Zr O Zr O O O", "tags": "11101110100010000010101010011111000100001110011001001010010111100110010111211111121212222121212112221222111211222212111221212112221111222222112111111111111111111111111", "positions_angstrom": [[2.178, 0.903, 11.623], [7.959, 1.191, 9.168], [1.871, 5.876, 9.668], [2.651, 1.291, 7.205], [2.373, 5.779, 17.164], [8.3, 6.844, 13.298], [4.391, 8.002, 12.373], [8.625, 1.405, 6.096], [6.906, 10.045, 14.876], [2.862, 2.906, 7.136], [1.826, 6.92, 8.489], [10.411, 3.842, 6.046], [3.366, 6.842, 12.858], [6.499, 3.457, 7.369], [7.624, 4.631, 7.413], [4.256, 3.054, 6.214], [7.015, 5.874, 6.59], [8.949, 10.359, 5.673], [5.894, 7.374, 12.594], [7.37, 8.236, 5.548], [9.493, 0.759, 11.892], [3.783, 0.12, 7.243], [2.889, 3.46, 10.212], [3.461, 9.398, 6.212], [6.953, 6.167, 12.815], [7.291, 8.768, 8.754], [8.755, 1.414, 7.739], [0.946, 6.304, 12.194], [9.908, 2.135, 14.336], [8.248, 6.067, 10.083], [5.444, 2.991, 15.393], [1.842, 6.947, 13.383], [2.096, 7.242, 5.343], [6.136, 8.044, 7.864], [7.091, 1.838, 5.61], [8.273, 10.678, 17.456], [9.135, 4.276, 6.959], [0.604, 6.722, 5.83], [6.324, 7.329, 6.4], [3.176, 3.6, 8.594], [2.808, 1.88, 10.51], [0.154, 1.551, 17.635], [6.959, 2.376, 9.588], [7.843, 4.937, 8.977], [9.776, 2.42, 5.464], [7.747, 7.612, 9.884], [1.779, 8.351, 9.264], [1.421, 3.504, 6.629], [3.222, 7.095, 7.666], [9.804, 5.757, 10.368], [3.409, 7.758, 6.187], [8.639, 8.682, 7.795], [6.062, 4.524, 15.183], [4.869, 7.239, 5.679], [4.217, 8.178, 10.718], [10.0, 7.893, 5.565], [8.78, 8.806, 6.146], [2.547, 9.944, 11.098], [7.026, 10.352, 9.002], [10.414, 3.624, 14.643], [0.843, 5.457, 10.851], [4.833, 5.56, 15.43], [1.456, 3.944, 10.927], [5.224, 0.85, 7.018], [3.758, 9.966, 8.704], [0.594, 0.824, 11.729], [4.262, 4.055, 10.838], [0.204, 5.249, 5.209], [0.657, 6.54, 7.447], [3.109, 9.082, 9.896], [5.748, 2.313, 6.497], [8.998, 0.981, 10.361], [7.389, 4.649, 16.086], [6.222, 2.872, 19.881], [8.166, 3.016, 23.688], [4.002, 9.675, 19.537], [5.768, 4.868, 19.363], [4.164, 6.69, 16.879], [5.564, 8.207, 19.528], [4.16, 3.844, 18.353], [1.491, 8.498, 13.719], [2.916, 6.52, 23.682], [0.341, 8.189, 19.417], [10.607, 3.019, 23.631], [1.968, 8.162, 18.198], [8.168, 6.514, 23.683], [2.909, 10.02, 23.686], [10.561, 8.271, 21.674], [9.312, 8.268, 23.261], [6.412, 4.833, 13.556], [6.725, 10.016, 22.161], [9.35, 6.727, 19.208], [9.313, 1.265, 23.263], [1.266, 6.318, 20.038], [7.838, 4.762, 21.871], [6.419, 10.068, 20.051], [9.889, 8.931, 15.145], [4.059, 1.267, 23.261], [5.311, 1.266, 21.676], [7.84, 1.263, 21.875], [0.529, 1.594, 19.522], [5.312, 8.265, 21.674], [4.059, 8.269, 23.258], [4.062, 4.768, 23.263], [10.015, 10.641, 16.419], [0.959, 10.107, 19.969], [2.313, 3.242, 16.158], [1.476, 6.521, 22.155], [2.342, 10.173, 14.463], [7.287, 8.28, 18.393], [6.726, 6.515, 22.16], [7.839, 8.267, 21.873], [5.311, 4.766, 21.678], [10.563, 1.267, 21.675], [1.489, 9.968, 16.349], [10.608, 6.52, 23.628], [2.431, 4.958, 19.022], [5.792, 1.036, 17.678], [1.681, 3.163, 20.042], [2.589, 8.271, 21.867], [2.591, 1.27, 21.87], [4.939, 8.639, 17.479], [6.725, 3.013, 22.161], [6.78, 9.558, 16.903], [1.473, 10.02, 22.156], [6.172, 2.212, 12.232], [5.057, 0.994, 19.58], [10.603, 10.02, 23.63], [1.476, 3.019, 22.158], [2.914, 3.02, 23.687], [9.201, 2.049, 12.86], [2.858, 1.12, 13.078], [0.466, 4.44, 18.152], [0.535, 0.935, 14.566], [5.35, 10.016, 23.628], [9.313, 4.764, 23.258], [5.356, 3.016, 23.635], [5.358, 6.52, 23.634], [8.161, 10.016, 23.694], [2.59, 4.769, 21.871], [4.026, 6.295, 19.226], [9.736, 4.782, 19.686], [10.562, 4.765, 21.673], [3.154, 9.714, 17.632], [0.93, 7.827, 16.25], [8.049, 6.56, 17.459], [10.032, 6.305, 16.51], [7.288, 5.463, 11.313], [6.178, 3.541, 10.972], [5.405, 0.938, 13.868], [6.538, 6.536, 20.186], [9.375, 2.74, 19.67], [3.886, 2.41, 16.805], [1.486, 6.171, 14.753], [3.198, 1.214, 18.354], [7.485, 7.842, 15.907], [8.824, 9.944, 12.543], [5.967, 6.125, 17.722], [8.847, 1.687, 15.485], [10.11, 8.819, 17.67], [7.887, 2.511, 17.646], [0.84, 4.654, 16.058], [7.888, 4.717, 18.72], [8.288, 8.696, 14.106], [3.078, 8.185, 15.899], [4.225, 9.333, 13.274], [3.788, 0.503, 15.733]]}, "run_times": ["melt and quench of 2 cells with the learned potential PET-MAD, 64 runs (167 atoms): 2,457 to 5,868 s each on 4 vCPUs (AMD EPYC, Intel Xeon).", "r²SCAN relaxation, 128 runs (167 atoms): 83 to 925 s each on 16 vCPUs (AMD EPYC, Intel Xeon).", "HSE06 single point, 4 runs (167 atoms): 431 to 597 s each on 16 vCPUs (AMD EPYC)."]}